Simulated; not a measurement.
{"formula": "Li2CaPbF8", "space_group": "I-4", "property": "band gap", "method": {"name": "HSE06, without phonons or spin–orbit coupling, but for the values that name the coupling", "program": "dft"}, "notes": ["HSE06's band edges were sought on its k-mesh, at points where the ground state's bands lie at or near their edges, and where its own levels pointed to a narrower gap. So a place that symmetry doesn't fix is usually taken from those bands, and is only rough.", "The change that spin–orbit coupling makes to the gap is from HSE06 made self-consistent with it.", "Coordinates of k are in the reciprocal axes of the conventional cell."], "structure": {"cell": {"a": 5.14, "c": 10.65}, "sites": [["Li", "2a", 0, 0, 0], ["Li", "2c", 0, 0.5, 0.25], ["Ca", "2b", 0, 0, 0.5], ["Pb", "2d", 0, 0.5, 0.75], ["F", "8g", 0.1529, 0.2817, 0.9124], ["F", "8g", 0.1785, 0.7807, 0.3246]], "relaxed_in": "r²SCAN", "starting_structure": "a calculated one from the Alexandria database"}, "values": {"band_gap_eV": 5.17, "gap_type": "indirect", "valence_top_at": "near k = (0.17, 0.06, 1)", "conduction_bottom_at": "Γ", "least_direct_gap_eV": 5.3, "least_direct_gap_at": "Γ", "band_gap_with_spin_orbit_eV": 5.19, "least_direct_gap_with_spin_orbit_eV": 5.32}, "ground_state": {"method": "r²SCAN", "program": "dft", "energy_above_hull_meV_per_atom": 5, "band_gap_eV": 3.75, "band_gap_with_spin_orbit_eV": 3.77, "magnetic_order": "none"}, "notes_on_the_results": {"on_the_method": {"known_error": "In our tests on ten ionic halides to which it gave 4 to 6 eV, HSE06 was 1.1 to 2.6 eV narrower than the measured band gap."}}, "run_times": {"this_property": ["HSE06 single point with band energies, 2 runs (12 atoms, 32 k-points): 4 s (bands at 1 k-point) and 11 s (bands at 3 k-points) on 16 vCPUs.", "HSE06+SOC single point with band energies (12 atoms, 32 k-points, bands at 1 k-point): 85 s on 16 vCPUs (Intel Xeon).", "Together these used 27 vCPU-minutes."]}}